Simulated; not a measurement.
{"formula": "CaGe2O5", "space_group": "Pbam", "property": "Seebeck coefficient against doping and temperature", "of": {"carriers": "electrons"}, "method": {"name": "Boltzmann equation at a constant relaxation time, on HSE06's bands with spin–orbit coupling, as our own script fitted them to its levels and r²SCAN's", "program": "The DFT code and BoltzTraP2 26.3.1"}, "notes": ["BoltzTraP2 interpolated the bands from 97 k-points that symmetry leaves distinct, and misses further points near the edges by about 7 meV.", "Each mass is that of one parabolic band with as many electrons and the same conductivity or Seebeck coefficient.", "The values without an axis are for grains of all orientations side by side.", "While one sign of carrier conducts, the coefficient depends on how the relaxation time changes with energy, and not on its length. The second set of values has scattering in proportion to the density of states, which in doped crystals missed measurements by more, nearly always falling short, and sometimes had the wrong sign.", "The highest power factor is sought among the dopings of 10¹⁷ to 10²¹ per cm³ that give the coefficient the carriers' own sign, and leave the Fermi level within 0.5 eV of the gap.", "Doping only moves the Fermi level in the static crystal's bands, which is crude at 10²¹ per cm³. Phonon drag and polarons are left out, and whether the crystal can be so doped or so heated isn't calculated.", "The remaining notes are on the crystal's structure and ground state.", "The measured crystal that matches it was made under high pressure, and may be only metastable at normal pressure.", "The gap in r²SCAN is typically 20 to 30% too narrow, by our tests."], "caution": "Some of these results are doubtful; see the notes after them.", "structure": {"cell": {"a": 7.314, "b": 8.294, "c": 5.722}, "sites": [["Ca", "4g", 0.1352, 0.3337, 0], ["Ge", "4e", 0, 0, 0.2466], ["Ge", "4h", 0.1086, 0.6458, 0.5], ["O", "4f", 0, 0.5, 0.2918], ["O", "4g", 0.1573, 0.0552, 0], ["O", "4h", 0.1567, 0.0719, 0.5], ["O", "8i", 0.1057, 0.7926, 0.2602]], "relaxed_in": "r²SCAN", "starting_structure": "a measured one from the Crystallography Open Database"}, "values": {"net_doping_per_cm3": [1e+18, 1e+19, 1e+20, 1e+21], "seebeck_coefficient_microvolt_per_K": {"300 K": [-350, -166, -47, null], "600 K": [-440, -247, -89, null], "900 K": [-494, -299, -125, null]}, "seebeck_coefficient_with_scattering_by_density_of_states_microvolt_per_K": {"300 K": [-302, -126, -28, null], "600 K": [-391, -201, -57, null], "900 K": [-443, -249, -85, null]}, "seebeck_coefficient_by_axis_microvolt_per_K": {"a": {"300 K": [-350, -166, -47, null], "600 K": [-440, -247, -89, null], "900 K": [-494, -298, -125, null]}, "b": {"300 K": [-351, -166, -47, null], "600 K": [-441, -248, -90, null], "900 K": [-495, -299, -126, null]}, "c": {"300 K": [-351, -166, -47, null], "600 K": [-440, -247, -89, null], "900 K": [-494, -298, -125, null]}}, "conductivity_over_relaxation_time_1e18_per_ohm_m_s": {"300 K": [0.084, 0.84, 7.8, null], "600 K": [0.082, 0.81, 7.7, null], "900 K": [0.079, 0.79, 7.5, null]}, "conductivity_over_relaxation_time_by_axis_1e18_per_ohm_m_s": {"a": {"300 K": [0.078, 0.77, 7.1, null], "600 K": [0.075, 0.74, 7.0, null], "900 K": [0.073, 0.72, 6.9, null]}, "b": {"300 K": [0.089, 0.88, 8.2, null], "600 K": [0.086, 0.86, 8.1, null], "900 K": [0.084, 0.84, 8.0, null]}, "c": {"300 K": [0.087, 0.86, 8.0, null], "600 K": [0.084, 0.84, 7.9, null], "900 K": [0.082, 0.81, 7.7, null]}}, "fermi_level_above_the_conduction_band_bottom_eV": {"300 K": [-0.04, 0.04, 0.23, null], "600 K": [-0.13, 0.0, 0.22, null], "900 K": [-0.25, -0.06, 0.2, null]}, "conductivity_mass_in_electron_masses": {"300 K": [0.33, 0.34, 0.36, null], "600 K": [0.34, 0.35, 0.37, null], "900 K": [0.35, 0.36, 0.38, null]}, "seebeck_mass_in_electron_masses": {"300 K": [0.33, 0.33, 0.34, null], "600 K": [0.33, 0.33, 0.34, null], "900 K": [0.34, 0.34, 0.34, null]}, "highest_power_factor_over_relaxation_time_1e10_W_per_m_K2_s": {"300 K": 2.4, "600 K": 6.6, "900 K": 12}, "doping_at_that_power_factor_per_cm3": {"300 K": 2e+19, "600 K": 5e+19, "900 K": 9e+19}, "seebeck_coefficient_at_that_power_factor_microvolt_per_K": {"300 K": -129, "600 K": -131, "900 K": -135}, "gap_of_these_bands_eV": 4.88}, "ground_state": {"method": "r²SCAN", "program": "dft", "energy_above_hull_meV_per_atom": 0, "magnetic_order": "none"}, "notes_on_the_results": {"notes": ["The bands are r²SCAN's, corrected by a fit to HSE06's own levels at 36 k-points. Near the edges the fit misses a point that is left out of it by about 8 meV, on average.", "The bands have a gap of 4.88 eV, against a gap of 3.78 eV in r²SCAN with spin–orbit coupling.", "Within 0.3 eV of their bottom, the conduction bands have minima at Γ (one valley). Near the valence band's top the fit misses one of HSE06's own levels by 30 meV.", "A null Seebeck coefficient at one doping is where the Fermi level would lie over 0.5 eV beyond the gap, which wasn't calculated."], "on_the_method": {"known_error": "In our only tests with gaps over 1 eV in r²SCAN, on three oxides and TiCoSb, whose gaps reach 2.2 eV, it fell short of all 14 measured coefficients, typically by a third."}}, "run_times": {"this_property": ["r²SCAN+SOC single point with band energies, 6 runs (32 atoms, 24 k-points): from 24 s (bands at 6 k-points) to 58 s (bands at 30 k-points) on 16 vCPUs (AMD EPYC), summing to 4.4 min.", "Gaussian-process model of a hybrid's correction to the bands, 3 runs: 1 to 2 s each on 4 vCPUs (Intel Xeon), summing to 4 s.", "HSE06+SOC single point with band energies, 5 runs (32 atoms, 12 k-points, bands at 6 k-points, light settings): 2.1 to 2.7 min each on 32 vCPUs (AMD EPYC), summing to 12 min.", "BoltzTraP2, band interpolation and Boltzmann transport (32 atoms, 23 bands, 97 irreducible k-points): 5 s on 4 vCPUs (Intel Xeon).", "BoltzTraP2, band interpolation and search for valleys (32 atoms, 23 bands, 97 irreducible k-points): 2 s on 4 vCPUs (Intel Xeon).", "Together these used 7.7 vCPU-hours."]}}